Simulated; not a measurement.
{"formula": "Ga2S3", "space_group": "Cc", "property": "band gap's change with temperature", "method": {"name": "the non-adiabatic theory of Allen, Heine and Cardona, with r²SCAN's electrons and harmonic phonons from displaced atoms in a supercell, and a learned potential's thermal expansion", "program": "VASP 6.6.1, with our DFT code for the Born charges, the electronic permittivity and the expansion's effect on the gap; UPET 0.3.1 for the learned potentials; phonopy 4.13.0 to test the phonons; and our own scripts for the force constants, the longest polar waves, Fröhlich's estimate and the expansion", "known_error": "In our tests on tetrahedral group IV, III–V and II–VI semiconductors, 12 slopes near 300 K were typically 12% off measurement, mostly too gentle, and 15 zero-point shifts 40% off (most against the values in Miglio et al., arXiv:2011.12765), mostly too large in size, but other crystals may err far more: in LiH the method missed nearly all of the gap's measured fall from 0 to 300 K."}, "notes": ["Each shift, and each change of the cell, is from the static crystal, whose atoms are at rest. A band edge's shift is positive upward in energy. The edges' wave vectors are the ground state's, and a real or warm crystal may order its valleys otherwise. Excitons, spin–orbit coupling and the phonons' anharmonicity are left out.", "The thermal expansion is by the quasi-harmonic approximation to first order, in the learned potential PET-OMAD, on a structure that the potential relaxed and DFT didn't. Its strains are put on the cell that is given, and DFT gives their effect on the gap.", "Such potentials' expansions are typically 10 to 20% off measurement, and sometimes far more, and they often err on which axis expands more.", "The phonons were calculated in one supercell, of 40 atoms and with one wave vector for its electrons, and interpolated to a mesh of 14×14×12, with a correction for longer polar waves.", "A broadening of the levels by 20 meV leaves the polar phonons' part of the slope unsure by about 20%, and usually too steep.", "The interpolation has the atoms' dipoles but not their quadrupoles, which overstates the piezoelectric coupling to sound, and can steepen the gap's fall by a few hundredths of a meV/K.", "Fröhlich's binding, αħω, is what the field of the polar phonons alone would give a carrier at its band edge, and is only for comparison. Its mass is the square of the mean of √m over directions and over the edge's bands, a polar phonon's energy from the edge.", "The gap at 300 K is the ground state's gap plus the shift, so it has that gap's error.", "The remaining notes are on the crystal's structure and ground state.", "The gap in r²SCAN is typically 20 to 30% too narrow, by our tests."], "structure": {"cell": {"a": 11.254, "b": 6.458, "c": 7.059, "beta": 121.07}, "sites": [["Ga", "4a", 0, 0.0664, 0], ["Ga", "4a", 0.1591, 0.4023, 0.4903], ["S", "4a", 0.0303, 0.4128, 0.1076], ["S", "4a", 0.2021, 0.0893, 0.6343], ["S", "4a", 0.3631, 0.413, 0.117]], "relaxed_in": "r²SCAN", "starting_structure": "a measured one from the Crystallography Open Database"}, "values": {"slope_at_300_K_meV_per_K": -1.02, "zero_point_shift_meV": -189, "shift_at_300_K_meV": -404, "change_from_0_to_300_K_meV": -215, "band_gap_at_300_K_in_r²SCAN_eV": 1.92, "by_vibrations_at_a_fixed_lattice": {"slope_at_300_K_meV_per_K": -0.97, "zero_point_shift_meV": -178, "shift_at_300_K_meV": -386}, "by_thermal_expansion": {"slope_at_300_K_meV_per_K": -0.05, "zero_point_shift_meV": -11, "shift_at_300_K_meV": -18}, "valence_edge_at_a_fixed_lattice": {"at": "Γ", "slope_at_300_K_meV_per_K": 0.49, "zero_point_shift_meV": 97, "shift_at_300_K_meV": 203}, "conduction_edge_at_a_fixed_lattice": {"at": "Γ", "slope_at_300_K_meV_per_K": -0.48, "zero_point_shift_meV": -81, "shift_at_300_K_meV": -183}, "frohlich_coupling": {"hole": 2.0, "electron": 0.83}, "frohlich_binding_meV": {"hole": 70, "electron": 28}, "frohlich_mass_m_e": {"hole": 1.9, "electron": 0.29}, "mean_electronic_permittivity": 5.5, "mean_static_permittivity": 9.3, "mean_polar_phonon_meV": 33, "mean_phonon_meV": 28, "rms_displacement_along_one_axis_pm": {"S": {"0 K": 5.4, "300 K": 11.2}, "Ga": {"0 K": 4.5, "300 K": 10.7}}, "volume_change_in_a_learned_potential_percent": {"0 K": 0.44, "300 K": 0.68}, "axes_change_at_300_K_in_a_learned_potential_percent": {"a": 0.86, "b": -0.4, "c": 0.36}}, "measured": ["Measured: band gap 2.8 eV.", "Measured: band gap 3.2 eV.", "Measured on Ga2S3 (γ, F-43m): electronic permittivity 5.8 (298 K, infrared reflectivity).", "Measured on Ga2S3 (γ, F-43m): static permittivity 7.5 (298 K, infrared reflectivity)."], "ground_state": {"method": "r²SCAN", "program": "our DFT code", "energy_above_hull_meV_per_atom": 0, "band_gap_eV": 2.33, "magnetic_order": "none"}, "notes_on_the_results": {"notes": ["A second learned potential, PET-MAD, gives its own expansion, likewise of a structure that it relaxed, which moves the gap by −15 meV at 0 K and −29 meV at 300 K, with a slope of −0.076 meV/K.", "Halving that mesh moves the shifts at 0 and 300 K by 17 and 2 meV, and the slope by 0.09 meV/K.", "In VASP's runs for the vibrations, the gap between the wave vectors of the ground state's edges is 2.33 eV before any shift."]}, "run_times": {"this_property": ["Our DFT code, r²SCAN single point, 8 runs (10 atoms): from 14 s (72 k-points) to 35 s (180 k-points) on 4 vCPUs, summing to 3.6 min.", "Our DFT code, r²SCAN DFPT permittivity and Born charges with their ground state (10 atoms, 72 k-points, 192-point k-mesh for the field's response in a reduced basis): 2.0 min on 16 vCPUs (Intel Xeon).", "The learned potential PET-OMAD, relaxation, and quasi-harmonic phonons in supercells (10-atom unit cell): 89 s on 4 vCPUs (Intel Xeon).", "Our DFT code, r²SCAN single point with band energies, 7 runs (10 atoms, 48 k-points, bands at 59 k-points): 25 to 32 s each on 4 vCPUs, summing to 3.4 min.", "The learned potential PET-MAD, relaxation, and quasi-harmonic phonons in supercells (10-atom unit cell): 2.0 min on 4 vCPUs (Intel Xeon)."]}}